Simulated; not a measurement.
{"formula": "Yb(IO3)3·2H2O", "space_group": "P-1", "property": "magnetic ground state among collinear orders", "method": {"name": "r²SCAN+rVV10", "program": "dft", "known_error": "On compounds of Ce, Yb and the actinides in our tests, it told rightly whether a magnet has a net moment or is an antiferromagnet in 29 of 41, and gave moments to 30 of 43 that have no magnetic order. Its competing phases and elements may have used any of our builds. Put on one zero, their energies agreed within 0.13 meV per atom in nine of ten, but about one magnetic run in fifty ended in another state."}, "notes": ["The moments are spins alone, and a site's is that within a sphere whose radius is about 0.4 of its atom's shortest bond.", "The values with spin–orbit coupling rest on a further run, with no atom moved and the spins started along c. All the others leave it out.", "r²SCAN binds trivalent Yb too weakly, by about 0.6 eV for each Yb atom beyond its usual error, and divalent YbCl₂ by 0.4, in our tests against measurement. It also puts Yb's filled 4f levels too high, which narrows the gap of a compound of divalent Yb or closes it.", "Beside the open 4f shell of trivalent Ce, Eu or Yb, the gap in r²SCAN+rVV10 usually opens at the 4f levels, and was 4 to 8 times too narrow in our tests on five oxides.", "With spin–orbit coupling a gap in r²SCAN+rVV10 is usually too narrow, so it needn't be nearer the real one than the gap without."], "caution": "Some of these results are doubtful; see the notes after them.", "values": {"magnetic_order": "ferromagnetic", "kind_of_order_is_decided_in_this_method": false, "net_moment_μB_per_formula_unit": 1.0, "magnetisation_T": 0.051, "site_moments_μB": {"Yb": 0.95}, "with_spin_orbit": {"sizes_of_spin_moments_μB": {"Yb": 0.87}, "net_spin_moment_μB_per_formula_unit": 0.92}, "without_it_on_the_same_k_points": {"sizes_of_spin_moments_μB": {"Yb": 0.95}, "net_spin_moment_μB_per_formula_unit": 1.0}, "list_of_orders": [{"order": "spins opposed in all of the Yb–Yb pairs at 5.20 Å, all at 5.74 Å and none at 7.09 Å", "energy_meV_per_magnetic_atom": -0.1}, {"order": "spins opposed in none of the Yb–Yb pairs at 5.20 Å, all at 5.74 Å and all at 7.09 Å", "energy_meV_per_magnetic_atom": 0.0}, {"order": "spins opposed in all of the Yb–Yb pairs at 5.20 Å, all at 5.74 Å and all at 7.09 Å", "energy_meV_per_magnetic_atom": 0.0}, {"order": "spins opposed in none of the Yb–Yb pairs at 5.20 Å, all at 5.74 Å and none at 7.09 Å", "energy_meV_per_magnetic_atom": 0.0}, {"order": "parallel spins", "energy_meV_per_magnetic_atom": 0}]}, "structure": {"cell": {"a": 6.934, "b": 7.086, "c": 10.423, "alpha": 94.25, "beta": 104.67, "gamma": 109.5}, "sites": [["Yb", "2i", 0.109, 0.413, 0.2886], ["H", "2i", 0.1218, 0.256, 0.9004], ["H", "2i", 0.1968, 0.0721, 0.8918], ["H", "2i", 0.1777, 0.0287, 0.3133], ["H", "2i", 0.2882, 0.0943, 0.202], ["I", "2i", 0.2794, 0.725, 0.0384], ["I", "2i", 0.2804, 0.3554, 0.6655], ["I", "2i", 0.3117, 0.8489, 0.5706], ["O", "2i", 0.0819, 0.628, 0.1288], ["O", "2i", 0.0883, 0.8546, 0.6302], ["O", "2i", 0.1026, 0.804, 0.9114], ["O", "2i", 0.1478, 0.7354, 0.3965], ["O", "2i", 0.226, 0.1411, 0.2671], ["O", "2i", 0.2271, 0.5629, 0.7479], ["O", "2i", 0.2434, 0.2194, 0.8937], ["O", "2i", 0.2894, 0.468, 0.5138], ["O", "2i", 0.3905, 0.1114, 0.5408], ["O", "2i", 0.4386, 0.9702, 0.1417], ["O", "2i", 0.4336, 0.5476, 0.2455]], "relaxed_in": "r²SCAN+rVV10", "starting_structure": "a measured one from the Crystallography Open Database"}, "ground_state": {"method": "r²SCAN+rVV10", "program": "dft", "energy_above_hull_meV_per_atom": 0}, "notes_on_the_results": {"notes": ["By their coarse meshes of k-points, the list's energies can be several meV off.", "The lowest orders that were compared lie within 1 meV per magnetic atom of each other, so in this method the crystal would order only below about 10 K, if at all, unless other pairs of spins couple more strongly.", "The magnetic order is undecided, since the lowest states are too close to rank with confidence. One of them has opposed spins and no net moment, and the values are for another.", "No state is clearly lower than this one, of those found from 17 collinear starts. The list's distances and energies, per Yb, are from rougher runs with fewer k-points, on the structure relaxed from parallel spins. With the full k-points, and relaxed only where that promised a gain, the best other state lies 0.1 meV per Yb lower. That is so slight that parallel spins are shown by convention. The list leaves out further states, from 0.0 up.", "The ground state's band edges weren't searched for again with spin–orbit coupling, so its gap with that may be too wide."]}}